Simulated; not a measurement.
{"formula": "ScInSnBr6", "space_group": "P312", "property": "effective masses", "method": {"name": "r²SCAN+rVV10 without spin–orbit coupling or phonons, as the bare bands' conductivity masses, averaged over each edge's carriers at 300 K", "program": "The DFT code and BoltzTraP2 26.3.1"}, "notes": ["A carrier's mass is the harmonic mean over directions.", "The distance to the next band is the least at one k-point, among the states within 0.1 eV of the edge.", "Spin–orbit coupling on its heavy atoms can change the masses markedly.", "Coordinates of k are in the reciprocal axes of the conventional cell.", "The remaining notes are on the crystal's structure and ground state.", "The gap of a halide in r²SCAN+rVV10 is typically 25 to 35% too narrow, by our tests."], "caution": "Some of these results are doubtful; see the notes after them.", "structure": {"cell": {"a": 7.313, "c": 6.682}, "sites": [["Sc", "1a", 0, 0, 0], ["In", "1d", "1/3", "2/3", 0.5], ["Sn", "1e", "2/3", "1/3", 0], ["Br", "6l", 0.3029, 0.0181, 0.234]], "relaxed_in": "r²SCAN+rVV10", "starting_structure": "a calculated one from the Alexandria database"}, "values": {"electron_mass_mₑ": 5.3, "electron_masses_by_direction_mₑ": {"in the ab plane": 10, "along c": 2.7}, "electron_density_of_states_mass_mₑ": 11, "effective_density_of_conduction_states_at_300_K_per_cm3": 8.8e+20, "conduction_bottom_at": "near k = (0.39, −0.19, 0.44)", "distance_to_the_next_conduction_band_eV": 0.0, "hole_mass_mₑ": 1.3, "hole_masses_by_direction_mₑ": {"in the ab plane": 1.0, "along c": 3.3}, "hole_density_of_states_mass_mₑ": 1.6, "effective_density_of_valence_states_at_300_K_per_cm3": 4.9e+19, "valence_top_at": "Γ", "distance_to_the_next_valence_band_eV": 0.96}, "ground_state": {"method": "r²SCAN+rVV10", "program": "dft", "energy_above_hull_meV_per_atom": 44, "magnetic_order": "none"}, "notes_on_the_results": {"on_the_method": {"known_error": "We have no test on bands as narrow as its electrons', whose masses depend strongly on the functional, and whose real carriers often hop as small polarons, while in our tests the holes' masses of nine semiconductors were 13% off HSE06's."}}, "run_times": {"this_property": ["r²SCAN+rVV10 single point with band energies, 2 runs (9 atoms, 4×4×4 k-mesh): 7 s (bands at 1 k-point) and 19 s (bands at 34 k-points) on 4 vCPUs.", "r²SCAN+rVV10 single point with band energies, 4 runs (9 atoms, 4×4×4 k-mesh): from 10 s (bands at 196 k-points) to 31 s (bands at 320 k-points) on 16 vCPUs, summing to 67 s.", "BoltzTraP2, band interpolation and Boltzmann transport (9 atoms, 4 bands, 296 irreducible k-points): 3 s on 4 vCPUs (Intel Xeon).", "Together these used 20 vCPU-minutes."]}}